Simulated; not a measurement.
{"formula": "ScMgNi", "space_group": "I4mm", "property": "optical response and colour of a metal", "method": {"name": "r²SCAN", "program": "dft", "known_error": "In our tests on 21 metals, its reflectance near 633 nm missed the measured one by 4 percentage points in the median, but by 19 to 28 in copper, TiN and AuAl₂, and in an earlier test by 38 in VN."}, "notes": ["The spectrum is that of independent particles, without local fields or spin–orbit coupling. The free electrons' damping isn't calculated, but taken as 0.1 eV. The transitions between bands are smeared by 0.1 eV, and their lifetimes, which would smooth peaks and dips, are left out.", "A reflectance is a flat surface's at normal incidence, and the colour is that of its mirror reflection in daylight. They and ε are means over polarisations. The film is free-standing and has that mean ε, and the sunlight is AM1.5G. The sphere is far smaller than the wavelength, and a value for a range is a mean over photon energy. The dip is the lowest clear local minimum from 390 to 750 nm, and its place is only rough.", "The lowest plasmon is taken as the first energy at which ε₁ rises through zero with an ε₂ under 2, or under 5 if that zero is sharp. The strongest peak of energy loss can lie far higher. Over 8 eV ε₁ often grazes zero, so the plasmon can be many eV wide, and another zero could have counted. Its energy hasn't been tested against measurement."], "values": {"unscreened_plasma_energy_of_free_electrons_eV": 4.73, "least_unscreened_plasma_energy_over_polarisations_eV": 4.6, "polarisation_of_plasmon_and_onset": "none, as they are those of the mean ε", "lowest_plasmon_eV": 12.47, "interband_onset_eV": null, "reflectance_percent": {"450 nm": 51, "550 nm": 41, "633 nm": 50, "650 nm": 51}, "permittivity_at_633_nm": {"ε1": -1.3, "ε2": 11}, "dip_in_reflectance": {"wavelength_nm": 550, "reflectance_percent": 41}, "interband_ε2": {"0.5 eV": 46, "0.75 eV": 31, "1 eV": 34, "1.25 eV": 20, "1.5 eV": 10, "2 eV": 11, "3 eV": 11, "5 eV": 6.3}, "plasmonic_quality_−ε1/ε2_at_633_nm": 0.12, "colour_CIELAB": {"L*": 72, "a*": 6, "b*": -7, "C*": 9}, "sunlight_absorbed_by_an_opaque_piece_percent": 42, "daylight_through_a_10_nm_film_percent": 36, "width_of_hyperbolic_range_eV": 0.0, "absorption_of_a_small_sphere_in_water_um2_per_um3": {"400 to 700 nm": 21, "700 to 1350 nm": 7.4}, "mean_interband_ε2_from_800_to_2500_nm": 27}, "structure": {"cell": {"a": 3.149, "c": 10.82}, "sites": [["Sc", "2a", 0, 0, 0], ["Mg", "2a", 0, 0, 0.2744], ["Ni", "2a", 0, 0, 0.6298]], "relaxed_in": "r²SCAN", "starting_structure": "a calculated one from the Alexandria database"}, "ground_state": {"method": "r²SCAN", "program": "dft", "energy_above_hull_meV_per_atom": 92, "magnetic_order": "none"}, "notes_on_the_results": {"notes": ["The free electrons' plasma energy is 4.73 eV (4.6 across c and 5.0 along c). The mean ε₁ first rises through zero at 2.06 eV, but with an ε₂ of 11 that is too damped to count as a plasmon. The lowest zero that is sharp, or has little loss, is the plasmon at 12.47 eV.", "Up to 8 eV, the mean ε₂ of the transitions between bands has local peaks of 16 at 2.6 eV and 13 at 4.0 eV. It is already over 1 at 0.3 eV, the lowest energy that is looked at, so no onset is given. A clear window, in which it stays under 1 just above the plasmon, is looked for only where the plasmon lies under 5 eV.", "At 633 nm, by axis, ε is 0.72 + 13i across c and −5.4 + 7.3i along c. Depending on the polarisation, it reflects 46% across c and 58% along c, a contrast of 12 points.", "Between 0.5 and 5 eV, a small sphere of it in water absorbs with its most prominent peak at 2.07 eV, where its cross-section for each volume is 21 μm² per μm³ and ε is −3.1 + 7.1i for the polarisation that absorbs most. By 5 eV that cross-section has risen further, to 86. The sphere's plasmon needs ε₁ near −3.5 and a small ε₂.", "From 1.68 eV to 2.64 eV, ε₁ is negative for one polarisation and positive for another, and that is the widest of several such stretches. But to count as hyperbolic it has to be larger in size than ε₂ in both, and no such range is 0.05 eV wide. Within that stretch it comes nearest at 2.15 eV, where ε is 2.6 + 12i across c and −1.6 + 7.6i along c.", "The remaining notes are on the crystal's structure and ground state.", "Another structure of this formula, one from Alexandria in space group Cmcm, lies 86 meV per atom below the crystal."]}, "run_times": {"this_property": ["r²SCAN single point with independent-particle optics (3 atoms, 1,125 k-points, 47 bands, k·p interpolation between the k-points): 16 s on 4 vCPUs (AMD EPYC)."]}}